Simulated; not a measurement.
{"material": "amorphous C₄₂N₂₈Si₂₅H₅ at 2.903 g/cm³", "nominal_atomic_percent": {"C": 42.0, "H": 5.0, "N": 28.0, "Si": 25.0}, "how_its_cells_were_made": "Learned potentials (NEPs) cooled 6 melts of about 104 atoms (starting temperature 4000 K) at 8.8 to 35 K/ps, at the stated density. Of several coolings of each, the amorphous one of lowest energy was annealed by the learned potential PET-MAD. The amorphous ones were 4 from NEP89. VASP, in r²SCAN+rVV10 without spin, then relaxed each glass's atoms at 0 K. Springs hindered gas molecules from forming while it was hot. The density is an input. So fast a quench leaves far more dangling bonds than a real film has, and the composition may really crystallise or unmix.", "caution": "Some of these results are doubtful; see the notes after them.", "cells": 4, "density": {"method": "It's an input.", "g_per_cm3": 2.9}, "pressure": {"method": "The static pressure at that density, in r²SCAN+rVV10 by our DFT code.", "known_error": "It was within 1.5 GPa of VASP's in 19 films. It depends on the quench, and isn't a prediction of a deposited film's stress.", "gpa": 4.3}, "thermal_conductivity": {"method": "Calculated by the harmonic theory of Allen and Feldman, in r²SCAN+rVV10 without spin, by our plane-wave PAW DFT code. That relaxed each cell's atoms again at its volume, to 0.003 eV/Å, and found its force constants by perturbation theory, at 500 eV and the k-point (¼, ¼, ¼). They were interpolated to 4×4×4 wavevectors, with the long-ranged forces of the Born charges. Those forces are left out in cells 1, 2 and 3, and the levels there are smeared by 0.05 eV. A mode's diffusivity sums its couplings to the others by the heat flux, and we gave that sum's delta function a Gaussian's standard deviation of 2.2 meV, which is four spacings of the lower half of the modes. The modes have Bose–Einstein statistics, and the structure is frozen at every temperature. Anharmonicity, the long free paths of sound waves, any electrons' heat and a film's interfaces are left out.", "known_error": "It failed its check, and can read far too low. For 17 films of silicon nitride, silicon and carbon at room temperature, it gave a median 0.7 of the measured value, and 0.4 to 1.0 for eight in ten. It told them apart no better than one constant does. Hydrogenated silicon came out at a third of the measured value, and a bulk diamond-like carbon at under a tenth. Three carbon films read 0.8 to 1.5 at room temperature, and 0.4 to 0.9 at 100 K.", "numerical_tests": "In tests on ten networks' cells, more k-points moved the value at 300 K by 1% or less, and the Born charges' forces by up to 3%. Twice the atoms raised silicon's by 11%. VASP's force constants, with our own sum, agreed within about 1% in one cell.", "cautions": ["Some of these results are doubtful; see the notes after them."], "at_300_k_w_per_m_k": 1.45, "its_standard_error_over_the_cells": 0.03, "by_cell_at_300_k_w_per_m_k": {"1": 1.54, "2": 1.41, "3": 1.39, "4": 1.47}, "thermal_diffusivity_at_300_k_mm2_per_s": 0.698, "by_temperature_w_per_m_k": {"100 K": 0.486, "150 K": 0.819, "200 K": 1.09, "250 K": 1.29, "300 K": 1.45, "400 K": 1.66, "500 K": 1.79, "600 K": 1.87}, "notes_on_the_results": {"cautions": ["In every cell, halving or doubling the Gaussian changes the value at 100 K by 19 to 22%.", "Cell 3: Its response to a field was very uneven, or off by over 10% by the program's estimate, so it was run again without the field."]}}, "minimum_thermal_conductivity": {"method": "Cahill and Pohl's formula, for comparison, with the speeds of sound from Voigt's averages of VASP's r²SCAN+rVV10 elastic constants. For those a learned potential proposed how the ions follow a strain.", "known_error": "For 17 films, the value at 300 K was a median 0.75 of the measured one, and 0.55 to 1.5 for eight in ten. It told them apart no better than one constant does.", "longitudinal_and_transverse_speeds_km_per_s": [11.0, 6.34], "at_300_k_w_per_m_k": 1.7, "at_high_temperature_w_per_m_k": 3.0}, "thermodynamics": {"method": "Our harmonic sums over the same r²SCAN+rVV10 modes of our DFT code, at constant volume.", "known_error": "They weren't checked against measurements. They leave out anharmonicity, expansion, the glass transition and the configurational entropy.", "heat_capacity_j_per_g_k": {"100 K": 0.142, "150 K": 0.293, "200 K": 0.446, "250 K": 0.589, "300 K": 0.716, "400 K": 0.922, "500 K": 1.07, "600 K": 1.18}, "vibrational_entropy_at_300_k_j_per_k_and_mole_of_atoms": 7.76, "zero_point_energy_mev_per_atom": 141.0}, "vibrations": {"method": "Our sums over the same harmonic r²SCAN+rVV10 modes and Allen–Feldman diffusivities of our DFT code, with the cells pooled. A participation ratio is 1 where all atoms share a mode's energy equally.", "known_error": "They weren't checked against measurements. In four cells of various glasses, VASP's wavenumbers agreed within about 5 cm⁻¹ (root mean square). So small a cell describes the lowest band poorly, and overstates a localised mode's participation ratio.", "columns": ["per cent of the modes", "their mean diffusivity in mm²/s", "per cent of the conductivity at 300 K", "their mean participation ratio at Γ", "per cent of the infrared intensity at Γ, by the Born charges of cell 4"], "by_wavenumber_per_cm": {"0 to 200": [4.7, 1.664, 23.5, 0.42, 0.6], "200 to 400": [19.0, 0.852, 42.4, 0.43, 5.2], "400 to 600": [18.4, 0.608, 22.4, 0.44, 12.4], "600 to 800": [16.7, 0.361, 8.3, 0.37, 19.9], "800 to 1000": [17.2, 0.193, 2.6, 0.24, 43.9], "1000 to 1200": [10.6, 0.128, 0.7, 0.16, 10.8], "1200 to 1400": [6.4, 0.05, 0.1, 0.1, 2.9], "1400 to 1600": [4.3, 0.025, 0.0, 0.06, 3.3], "1600 to 1800": [0.8, 0.014, 0.0, 0.04, 0.7], "1800 to 2000": [0.1, 0.0, 0.0, 0.02, 0.0], "2600 to 2800": [0.1, 0.0, 0.0, 0.01, 0.0], "2800 to 3000": [0.2, 0.0, 0.0, 0.01, 0.0], "3000 to 3200": [0.9, 0.001, 0.0, 0.01, 0.2], "3200 to 3400": [0.5, 0.0, 0.0, 0.01, 0.1]}}, "notes_on_the_results": {"caution": ["Some or all of this glass's cells have partly unmixed, into domains about as wide as a cell. So the values can depend on the cell's size, and needn't be a uniform glass's."], "remarks": ["2 of the 6 melts ended with crystallites or stacked layers, and are left out."]}, "run_times": ["r²SCAN+rVV10 relaxation, perturbation theory and Allen–Feldman sums in our DFT code, 3 runs (103 to 106 atoms): 353 to 485 s each on 16 vCPUs (AMD EPYC).", "r²SCAN+rVV10 relaxation, perturbation theory with a field and Allen–Feldman sums in our DFT code, 2 runs (104 to 106 atoms): 550 to 585 s each on 16 vCPUs (AMD EPYC)."]}